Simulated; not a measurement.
{"formula": "BiAlS3", "space_group": "P2_1/c", "property": "effective masses", "method": {"name": "r²SCAN+rVV10 without spin–orbit coupling or phonons, as the bare bands' conductivity masses, averaged over each edge's carriers at 300 K", "program": "The DFT code and BoltzTraP2 26.3.1", "known_error": "Without spin–orbit coupling, masses in compounds of Tl, Pb, Bi, Po or At can be far off, and in our tests on two lead chalcogenides were about four times the measured ones or more."}, "notes": ["A carrier's mass is the harmonic mean over directions.", "The distance to the next band is the least at one k-point, among the states within 0.1 eV of the edge.", "Spin–orbit coupling on its heavy atoms can change the masses markedly.", "Coordinates of k are in the reciprocal axes of the conventional cell.", "The remaining notes are on the crystal's structure and ground state.", "Without spin–orbit coupling, the gap in r²SCAN+rVV10 of a compound of Pb, Bi or Po can be far wider than the real one, as it is in PbTe and Bi₂Te₃.", "With spin–orbit coupling a gap in r²SCAN+rVV10 is usually too narrow, so it needn't be nearer the real one than the gap without."], "structure": {"cell": {"a": 8.259, "b": 6.113, "c": 10.241, "beta": 113.94}, "sites": [["Bi", "4e", 0.2001, 0.2395, 0.2179], ["Al", "4e", 0.4157, 0.736, 0.9403], ["S", "4e", 0.1366, 0.6571, 0.7703], ["S", "4e", 0.3059, 0.0842, 0.9775], ["S", "4e", 0.4667, 0.5604, 0.1517]], "relaxed_in": "r²SCAN+rVV10", "starting_structure": "a calculated one from the Alexandria database"}, "values": {"electron_mass_mₑ": 1.2, "electron_masses_by_direction_mₑ": {"along b": 0.94, "normal to the bc plane": 1.1, "along c": 2.0}, "electron_density_of_states_mass_mₑ": 2.6, "effective_density_of_conduction_states_at_300_K_per_cm3": 1.1e+20, "conduction_bottom_at": "near k = (0.5, 0.44, 0)", "distance_to_the_next_conduction_band_eV": 0.0, "hole_mass_mₑ": 1.1, "hole_masses_by_direction_mₑ": {"at 7° from the normal to the bc plane": 0.81, "along b": 1.3, "at 7° from c": 1.6}, "hole_density_of_states_mass_mₑ": 1.2, "effective_density_of_valence_states_at_300_K_per_cm3": 3.4e+19, "valence_top_at": "Γ", "distance_to_the_next_valence_band_eV": 0.05}, "ground_state": {"method": "r²SCAN+rVV10", "program": "dft", "energy_above_hull_meV_per_atom": 51, "magnetic_order": "none"}, "run_times": {"this_property": ["r²SCAN+rVV10 single point with band energies, 6 runs (20 atoms, 24 k-points): from 10 s (bands at 39 k-points) to 41 s (bands at 320 k-points) on 16 vCPUs (AMD EPYC), summing to 2.5 min.", "r²SCAN+rVV10 single point with band energies (20 atoms, 24 k-points, bands at 1 k-point): 13 s on 4 vCPUs (AMD EPYC).", "BoltzTraP2, band interpolation and Boltzmann transport (20 atoms, 8 bands, 803 irreducible k-points): 28 s on 4 vCPUs (AMD EPYC).", "Together these used 42 vCPU-minutes."]}}